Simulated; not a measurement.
{"formula": "HfRh3", "space_group": "Pm-3m", "property": "phonon spectrum", "method": {"name": "harmonic phonons by finite displacements in r²SCAN", "program": "The DFT code for the forces and phonopy 4.13 for the interpolation, with our own scripts for the force constants and sums", "known_error": "In our tests on crystals that r²SCAN makes metals without moments, the entropy at 298 K was typically 2% from the measured one and at worst 13% too low (13 crystals), the highest optical frequency at Γ, without any longitudinal shift, typically 4% and at worst 14% (14), and the zone's boundary wasn't tested."}, "notes": ["The force constants are from frozen waves at 6 distinct wavevectors, on a superlattice that is at least 13 Å across.", "The electrons are smeared by 0.15 eV, which weakens any anomaly that comes from the Fermi surface.", "The sums over the modes are given whether or not the crystal survives to each temperature, and leave out anharmonicity, thermal expansion and the electrons' part.", "The k-points can move a metal's low modes far: in our tests a denser mesh raised one by half in one metal, and made a large imaginary one real in another.", "An instability that the Fermi surface causes between the calculated wavevectors could be missed, as could a weak one to a uniform strain.", "The Debye temperature is that of a Debye spectrum with the same mean frequency, and can lie far from the usual one, which rests on the sound waves.", "The dispersion's lines are in the reciprocal axes of the conventional cell, and run from Γ up to the wave that doubles the primitive cell. A point with * is interpolated, which is least sure for the lowest branches, and can make a real mode imaginary.", "The values leave out spin–orbit coupling."], "values": {"has_imaginary_modes": false, "highest_frequency_cm-1": 243, "optical_frequencies_at_gamma_cm-1": [131, 131, 131, 175, 175, 175, 207, 207, 207], "frequencies_at_zone_boundary_cm-1": {"R": [80, 80, 80, 118, 118, 138, 138, 138, 209, 209, 209, 243], "M": [98, 98, 128, 133, 136, 164, 169, 169, 187, 187, 197, 211], "X": [103, 103, 124, 124, 128, 174, 174, 177, 187, 189, 189, 197]}, "dispersion_cm-1": {"(ζ, 0, 0)": {"ζ = 0": [0, 0, 0, 131, 131, 131, 175, 175, 175, 207, 207, 207], "ζ = 1/8*": [37, 37, 53, 132, 133, 133, 175, 175, 176, 204, 204, 207], "ζ = 1/4*": [68, 68, 98, 134, 134, 139, 173, 173, 179, 199, 199, 207], "ζ = 3/8*": [91, 91, 122, 130, 130, 160, 172, 172, 184, 192, 192, 203], "ζ = 1/2": [103, 103, 124, 124, 128, 174, 174, 177, 187, 189, 189, 197]}, "(ζ, ζ, 0)": {"ζ = 0": [0, 0, 0, 131, 131, 131, 175, 175, 175, 207, 207, 207], "ζ = 1/8*": [37, 51, 80, 132, 133, 134, 173, 174, 176, 202, 202, 208], "ζ = 1/4": [68, 93, 120, 133, 142, 150, 164, 173, 181, 193, 193, 210], "ζ = 3/8*": [90, 108, 121, 134, 146, 152, 170, 178, 181, 188, 192, 209], "ζ = 1/2": [98, 98, 128, 133, 136, 164, 169, 169, 187, 187, 197, 211]}, "(ζ, ζ, ζ)": {"ζ = 0": [0, 0, 0, 131, 131, 131, 175, 175, 175, 207, 207, 207], "ζ = 1/8*": [50, 50, 98, 132, 132, 137, 172, 175, 175, 200, 200, 209], "ζ = 1/4*": [83, 83, 126, 126, 129, 158, 167, 167, 176, 195, 195, 219], "ζ = 3/8*": [88, 88, 103, 121, 121, 144, 145, 145, 203, 204, 204, 237], "ζ = 1/2": [80, 80, 80, 118, 118, 138, 138, 138, 209, 209, 209, 243]}}, "density_of_states": {"bin_width_cm-1": 20, "percent_of_modes": [0, 0, 1, 2, 11, 9, 18, 12, 16, 20, 9, 2, 0]}, "mean_frequency_cm-1": 153, "mean_frequency_by_element_cm-1": {"Hf": 118, "Rh": 164}, "debye_temperature_of_the_mean_frequency_K": 293, "widest_gap_cm-1": 0, "zero_point_energy_meV_per_atom": 28.4, "vibrational_free_energy_meV_per_atom": {"50 K": 28, "100 K": 24, "200 K": 5, "298 K": -25, "600 K": -162, "1000 K": -403}, "vibrational_entropy_J_per_K_mol_atoms": {"50 K": 2.7, "100 K": 11.1, "200 K": 25.0, "298 K": 34.3, "600 K": 51.3, "1000 K": 63.9}, "isochoric_heat_capacity_J_per_K_mol_atoms": {"50 K": 7.1, "100 K": 16.9, "200 K": 22.5, "298 K": 23.8, "600 K": 24.6, "1000 K": 24.8}, "isochoric_specific_heat_at_298_K_J_per_g_K": 0.195, "mean_on_site_force_constant_N_per_m": {"Hf": 160, "Rh": 171}, "rms_displacement_along_one_axis_at_298_K_Å": {"Hf": 0.062, "Rh": 0.06}, "rms_displacement_along_one_axis_at_0_K_Å": {"Hf": 0.03, "Rh": 0.033}}, "measured": ["Measured: Debye temperature 400 K (calorimetric, annealed 3 h at 1700 C).", "Measured: Debye temperature 400 K (Cu3Au type, calorimetric, annealed 3 h at 1700 °C, low-temperature specific heat)."], "structure": {"cell": {"a": 3.916}, "sites": [["Hf", "1a", 0, 0, 0], ["Rh", "3c", 0, 0.5, 0.5]], "relaxed_in": "r²SCAN", "starting_structure": "a measured one from the Crystallography Open Database"}, "ground_state": {"method": "r²SCAN", "program": "dft", "energy_above_hull_meV_per_atom": 0, "magnetic_order": "none"}, "notes_on_the_results": {"notes": ["The zone's boundary is listed only where a wave doubles the cell. The softest mode there has 84% of its kinetic energy on Hf and 16% on Rh. Hf moves furthest.", "The spectrum has no gap wider than 6 cm⁻¹."]}, "run_times": {"this_property": ["r²SCAN single point (4 atoms, 3,456 k-points): 11 s on 4 vCPUs (AMD EPYC).", "r²SCAN single point, 10 runs: from 31 s (4 atoms, 3,456 k-points) to 2.2 min (16 atoms, 864 k-points) on 16 vCPUs (AMD EPYC), summing to 12 min.", "phonopy, phonon spectrum and thermal properties from given force constants (4 atoms): 2 s on 4 vCPUs (AMD EPYC).", "phonopy, phonon density of states from given force constants (4 atoms): 2 s on 4 vCPUs (AMD EPYC).", "phonopy, phonon dispersion from given force constants (4 atoms): 1 s on 4 vCPUs (AMD EPYC).", "Together these used 3.2 vCPU-hours."]}}